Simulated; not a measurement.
{"formula": "FeCo2Pt", "space_group": "I4/mmm", "property": "relaxed structure and formation energy", "method": {"name": "r²SCAN", "program": "dft", "known_error": "On magnetic metals in our tests, it missed measured formation enthalpies by 0.08 eV per atom and volumes by 2% on average. Its competing phases and elements may have used any of our builds. Put on one zero, their energies agreed within 0.13 meV per atom in nine of ten, but about one magnetic run in fifty ended in another state."}, "notes": ["A learned potential took the relaxation's first steps, and DFT finished it. No distortion of lower symmetry was looked for, except any that an order of spins or orbitals brings, so the crystal may be unstable against one.", "The values with spin–orbit coupling rest on a further run, with no atom moved and the spins started along c. All the others leave it out.", "The hull is built from a list of measured and predicted phases of these elements, in the same method. Most of those were relaxed by a learned potential and then loosely by DFT, which in a few left the potential's cell as it was.", "In our tests the cohesive energies of 22 transition metals missed by 0.4 eV per atom on average, and a compound carries its elements' errors in proportion.", "The states at the Fermi level are averaged over about 0.1 eV.", "The formation energy is relative to ferromagnetic bcc Fe, ferromagnetic fcc Co (lower in r²SCAN than its usual form) and fcc Pt.", "Our list of phases has no other structure of this formula, so none was compared.", "r²SCAN puts the magnetic metals Cr, Fe and Co too low in energy beside many of their compounds, so one that has been made can seem unstable, most of all where that element is among its competing phases. In our tests, the formation energies of CoSb, Co₂P, Zr₂Co, HfCo₂, FeGe, FeSi and Cr₃Si lay about 0.1 to 0.2 eV per atom above measured ones, but those of Pt's alloys with Cr or Fe (CrPt₃, FePt, FePt₃ and Fe₃Pt) lay about as far below.", "r²SCAN can give a metal moments that are too large, or that the real one lacks, and can choose the wrong order."], "values": {"formation_energy_eV_per_atom": -0.11, "energy_above_hull_meV_per_atom": 99, "cohesive_energy_eV_per_atom": 5.06, "band_gap_eV": 0.0, "states_at_fermi_level_per_eV_per_atom": 0.71, "unenhanced_sommerfeld_coefficient_mJ_per_K2_per_mol_of_atoms": 1.67, "density_g_per_cm3": 12.32, "volume_Å3_per_atom": 12.43, "magnetic_order": "ferromagnetic", "kind_of_order_is_decided_in_this_method": true, "net_moment_μB_per_formula_unit": 7.25, "formation_energy_with_spin_orbit_eV_per_atom": -0.107, "band_gap_with_spin_orbit_eV": 0.0, "states_at_fermi_level_with_spin_orbit_per_eV_per_atom": 0.73, "dimensions_of_bonding": 3, "is_polar": false, "nearest_neighbours_Å": {"Co–Co": 2.59, "Fe–Pt": 2.59}, "neighbours": {"Fe": "4 Pt at 2.59 Å and 8 Co at 2.60 Å [cuboctahedron]", "Co": "4 Co at 2.59 Å, 4 Fe at 2.60 Å and 4 Pt at 2.60 Å [cuboctahedron]", "Pt": "4 Fe at 2.59 Å and 8 Co at 2.60 Å [cuboctahedron]"}, "shortest_distances_of_other_pairs_Å": {"Fe–Fe": 3.67, "Pt–Pt": 3.67}, "lowest_mixture_of_other_formulas": [{"formula": "FeCo", "space_group": "Pm-3m", "share_of_atoms": 0.333, "formation_energy_eV_per_atom": -0.219, "structure_is_from": "the Materials Project"}, {"formula": "Co3Pt", "space_group": "P6_3/mmc", "share_of_atoms": 0.333, "formation_energy_eV_per_atom": -0.117, "structure_is_from": "the Materials Project"}, {"formula": "FeCoPt2", "space_group": "P4/mmm", "share_of_atoms": 0.333, "formation_energy_eV_per_atom": -0.293, "structure_is_from": "OQMD"}], "energy_above_that_mixture_meV_per_atom": 99}, "structure": {"cell": {"a": 3.668, "c": 7.387}, "sites": [["Fe", "2a", 0, 0, 0], ["Co", "4d", 0, 0.5, 0.25], ["Pt", "2b", 0, 0, 0.5]], "relaxed_in": "r²SCAN", "before_relaxation": {"source": "a calculated one from the Alexandria database", "space_group": "I4/mmm", "cell": {"a": 3.682, "c": 7.384}, "sites": [["Fe", "2a", 0, 0, 0], ["Co", "4d", 0, 0.5, 0.25], ["Pt", "2b", 0, 0, 0.5]]}}, "run_times": {"relaxation_and_ground_state": ["The learned potential PET-OMat, first guess at the structure, which DFT may not use (4 atoms): 8 s on 4 vCPUs (Intel Xeon).", "r²SCAN single point, 11 runs: from 5 s (4 atoms, 200 k-points, spin-polarised) to 44 s (8 atoms, 968 k-points, spin-polarised) on 4 vCPUs (Intel Xeon), summing to 2.8 min.", "r²SCAN single point, 5 runs (spin-polarised): from 10 s (8 atoms, 432 k-points, light settings) to 27 s (16 atoms, 440 k-points) on 16 vCPUs, summing to 88 s.", "r²SCAN relaxation (4 atoms, 800 k-points, spin-polarised, 6 steps): 24 s on 4 vCPUs (Intel Xeon).", "r²SCAN relaxation, 6 runs (spin-polarised): from 16 s (8 atoms, 384 k-points, 7 steps) to 66 s (16 atoms, 440 k-points, 8 steps) on 16 vCPUs (Intel Xeon), summing to 3.4 min.", "r²SCAN single point with band energies (4 atoms, 4,500 k-points, bands at 336 k-points, spin-polarised): 23 s on 16 vCPUs (Intel Xeon).", "r²SCAN single point with density of states (4 atoms, 3,456 k-points, spin-polarised): 10 s on 16 vCPUs (AMD EPYC).", "r²SCAN+SOC single point with density of states (4 atoms, 3,456 k-points): 19 s on 16 vCPUs (AMD EPYC).", "Together these used 1.7 vCPU-hours."]}}